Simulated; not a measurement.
{"film": "amorphous Ga₂O₃", "defect": "one added H", "series": "Added H atoms in amorphous Ga₂O₃, from site to site", "method": "Plane-wave PAW DFT in our DFT code, at the one k-point (¼, ¼, ¼) and at the film's own fixed lattice. r²SCAN found the structures, with the middle of a smooth cutoff at 330 eV in the searches and then at 540 eV. HSE06, DD-PBE0 and HISS are single points at those structures, at 510 eV. DD-PBE0 has 1/ε∞ = 0.307 of exact exchange, by the film's calculated ε∞, and HISS is a double range-separated hybrid. An even number of electrons was relaxed without spin, and then tested for a lower magnetic state in r²SCAN, but in the hybrids only at saddles with a narrow gap. \"HSE06, relaxed\" is no single point, but has each structure converged again in HSE06. At each charge DFT relaxed starting structures about the site, and for a full shell that stayed there a learned potential proposed more. The lowest form at the site was taken, which needn't be the lowest in the cell. Where hops were searched, it then settled, step by step, into any lower minimum that it reaches with its electrons kept, either over less than 0.2 eV or, if that minimum is no hop away, by a way no higher than its lowest hop. Values are for the settled form unless they say otherwise. H was searched throughout one sphere, of radius 3.5 Å about an O, so its forms lie at different places. At +1 it's a hydroxyl. At −1 it was searched as H⁻ on metal, and separately as a hydroxyl beside two electrons that metals trap within 4.2 Å of the H, and a level takes the lower of those in each method unless it says otherwise. That second search mostly began by drawing two metals together as the O between them made way. It had no learned potential, hops or settling, so how fast its form arises is unknown, and charge 0 wasn't started from it. A hop moves an O or H by over 1.5 Å to another site, or changes what an H is bonded to. It keeps any trapped electrons at every minimum and saddle on its way, and in r²SCAN has a barrier back of at least 0.15 eV. Its barrier is r²SCAN's highest saddle over the start, with no zero-point energy or correction for images. Where it has several, those within 0.1 eV of that one were tested too, and some lower ones, as where its prefactor is large. Its rate adds the waiting time over any of them that lengthens the wait by a quarter or more in some method. An untested one may still be the slowest. A rate is along that one way, and counts no time in any minimum but the start. A hop's end may fall further. A single hop may be undone, so these aren't the activation energies of diffusion. Climbing-image nudged elastic bands (NEBs) ran towards the likeliest neighbouring minima. A saddle was sought at each hump, and any that converged was relaxed down both sides, until saddles, or NEBs with no hump, joined the two ends, or a few rounds had run. The lowest hops found are given, with each sort of end in turn. Rates are from harmonic transition-state theory with quantum modes and no thermal expansion, times Skodje and Truhlar's tunnelling factor for a parabolic barrier. A prefactor is one saddle's rate divided by exp(−barrier/kT), so it includes the zero-point energy, which the barrier leaves out. Every method's rate has r²SCAN's prefactor, in which any other mode within 15 cm⁻¹ of zero counts as 15. The modes are the whole cell's, at the lower cutoff. Structures and charges are r²SCAN's. In, Ga and Zn count as bonded to O within 2.65, 2.35 and 2.5 Å, and to H within 2.45, 2.2 and 2.25. A bond to O is broken or made if it passes that by 0.15 Å on both sides. Coordinates are in Å from the O, the vacant site, the H or the middle of two H.", "film's_making": "The film is modelled by 8 cubic, periodic and stoichiometric cells of 180 atoms, with no surface and no hydrogen of their own. A learned potential cooled each from a melt, at 10 K/ps from 1,900 to 700 K, at no pressure. r²SCAN relaxed the cells to zero pressure, though a cube keeps a shear stress of about 1 GPa, and aged them: it put a vacancy (neutral, and +2) or a proton at each O, or a hydride beside each metal atom, relaxed, undid that and relaxed again, and kept any form that was over 0.04 eV lower with no O–O or metal–metal bond. A wider search can still find lower ones. A sputtered or ALD film isn't made so, and its structure may differ.", "known_errors": "At 34 sites r²SCAN's search was repeated with twice the effort and another seed. Of their 50 lowest barriers, 37 stayed within 0.05 eV. The rest moved by a median of 24%, and three several-fold, mostly as the defect began in another form. At the full cutoff and with opposite finite differences, 12 hops' r²SCAN prefactors moved by 0.08 of a decade (root mean square; 20%), but the harmonic approximation itself wasn't tested. Converged again in cells eight times as large, in r²SCAN at the lower cutoff, 61 barriers moved by 0.10 eV (root mean square; 12% of their mean), and most where the defect rearranges the film widely. Nine more had saddles whose filled level lay over r²SCAN's conduction edge or within 0.3 eV of it, and at least four of those ionised. Even with their electrons kept at the defect, the nine fell by 25% on average (17% in HSE06 at those structures), and two by over 75%. At the same structures, 31 r²SCAN barriers differed in VASP by 0.05 eV (root mean square; 6%). Against the RPA at the same structures, 36 barriers of defects with H were on average 12% lower in r²SCAN, and 7 to 8% in HSE06 and DD-PBE0, while HISS's scattered by 12%. For 24 of bare vacancies, the root mean square difference was 5% in HSE06 and DD-PBE0, 10% in r²SCAN and 14% in HISS. ", "lab_check": "We found no measurement of single hops in a film, or of H⁻'s, so only H⁺'s long-range diffusion was tested. For H⁺ in crystalline In₂O₃, HSE06's diffusivity at 450 °C was 6 times the measured one, within our bar of 30 times, but its activation energy was 44% (0.21 eV) too high, which misses our bar of 25%. In amorphous InGaZnO₄, HSE06's diffusivity (a geometric mean of eight cells) was off from four measured ones by a factor of 12 (from the logarithms' root mean square), within the bar of 30, being about 12 times too low at 100 °C and 19 times too high at 400. Its activation energy was 54% (0.44 eV) over the slope through those four, which misses the bar of 25%, and the other methods' were 46 to 68% over. The search was widened after the first comparison, in which HSE06 had a factor of 14 and 61%. The four are from one study, by way of a later paper's figure, of films rich in H whose ratio we took to be 1:1:1, and don't lie on one line: deuterium's slope up to 200 °C is 0.89 eV, and H's from 300 °C is 1.29. In crystalline ZnO, where we set no bar as measured slopes disagree, HSE06's diffusivity at 300 °C was about 85 times two measured ones, which traps may lower. Models of films' anneals and transistors' drift that were built on like calculations have missed their tests against measurements.", "cell": {"atoms": "Ga72 O108", "side_Å": 12.87, "film's_density_g/cm³": 5.26}, "site": "cell 5, site 136, an O that was chosen at random, apart from its cell's others", "charges": [{"charge": "+1", "start": {"hydrogen_is": "a hydroxyl", "hydrogen": [{"nearest_O_Å": 0.969, "next_O_Å": 2.55, "between_those_O_Å": 3.29, "nearest_O's_metals": "Ga at 1.87 Å (4 O), Ga at 2.22 Å (5 O)", "Bader_charge_e": 0.59}]}, "search": "15 relaxations at neighbouring places, 31 NEBs and 25 saddles", "hops": [{"hop": "the proton moves to another O", "saddles_on_the_way": 1, "H_moves_Å": [3.63], "film's_change": {"furthest_move": "Ga by 0.65 Å", "move_over_0.5_Å": "1 Ga", "bonds_made": "1 Ga–O"}, "saddle": {"its_unstable_mode_moves_most": "H", "hydrogen": [{"nearest_O_Å": 1.158, "next_O_Å": 1.35, "between_those_O_Å": 2.49, "nearest_O's_metals": "Ga at 1.83 Å (4 O), Ga at 1.89 Å (4 O)", "Bader_charge_e": 0.62}], "atoms_within_3.5_Å_of_the_moving_H_xyz": "H 0.00 0.00 0.00; O 0.02 0.31 1.11; O 0.12 -0.13 -1.34; Ga 0.89 1.72 -1.32; O 2.25 0.84 -0.31; Ga 1.81 0.77 1.48; Ga -1.16 -0.63 2.15; Ga 1.42 -1.37 -1.67; O -0.54 2.52 -0.47; O 1.74 -2.27 -0.03; Ga -2.26 1.98 -0.77; O -0.28 -2.29 2.11; O -3.08 0.29 -0.75; Ga 0.26 -3.20 0.62", "imaginary_wavenumber_cm⁻¹": 641}, "end": {"hydrogen_is": "a hydroxyl", "hydrogen": [{"nearest_O_Å": 0.985, "next_O_Å": 1.82, "between_those_O_Å": 2.72, "nearest_O's_metals": "Ga at 1.87 Å (4 O), Ga at 1.92 Å (4 O)", "Bader_charge_e": 0.65}]}, "end_over_the_start_eV": {"r²SCAN": -0.13, "HSE06": -0.12, "DD-PBE0": -0.1, "HISS": -0.08, "HSE06, relaxed": -0.12}, "barrier_eV": {"r²SCAN": 0.8, "HSE06": 0.83, "DD-PBE0": 0.85, "HISS": 0.89, "HSE06, relaxed": 0.82}, "barrier's_range_across_methods": {"eV": 0.09, "percent_of_their_mean": 11}, "zero-point_change_eV": -0.1, "rates": {"100 °C": {"prefactor_THz": 97.0, "log10_of_the_rate_per_second": {"r²SCAN": 3.2, "HSE06": 2.8, "DD-PBE0": 2.5, "HISS": 2.0, "HSE06, relaxed": 2.9}, "range_in_decades": 1.2, "H's_rate_over_D's": 3.6}, "250 °C": {"prefactor_THz": 34.0, "log10_of_the_rate_per_second": {"r²SCAN": 5.8, "HSE06": 5.6, "DD-PBE0": 5.4, "HISS": 5.0, "HSE06, relaxed": 5.6}, "range_in_decades": 0.9, "H's_rate_over_D's": 2.6}, "400 °C": {"prefactor_THz": 19.0, "log10_of_the_rate_per_second": {"r²SCAN": 7.3, "HSE06": 7.1, "DD-PBE0": 6.9, "HISS": 6.6, "HSE06, relaxed": 7.1}, "range_in_decades": 0.7, "H's_rate_over_D's": 2.1}}}, {"hop": "the proton moves to another O", "saddles_on_the_way": 2, "H_moves_Å": [3.45], "film's_change": {"furthest_move": "Ga by 0.50 Å", "bonds_made": "1 Ga–O"}, "saddle": {"its_unstable_mode_moves_most": "H", "hydrogen": [{"nearest_O_Å": 0.977, "next_O_Å": 1.97, "between_those_O_Å": 2.68, "nearest_O's_metals": "Ga at 1.90 Å (4 O), Ga at 1.96 Å (5 O), Ga at 2.27 Å (6 O)", "Bader_charge_e": 0.61}], "atoms_within_3.5_Å_of_the_moving_H_xyz": "H 0.00 0.00 0.00; O 0.73 0.65 -0.02; O 0.00 -1.79 0.80; Ga 1.12 0.50 1.84; Ga 1.82 0.12 -1.56; Ga -0.86 -2.06 -0.92; O 0.86 -1.56 -1.76; O -1.42 1.14 -1.82; O -0.44 1.06 2.51; Ga 0.07 2.54 -1.08; O -2.45 -1.21 -0.48; O -2.72 1.26 0.69; Ga -2.18 0.48 2.24; O 1.18 1.74 -2.37; O -0.67 3.11 0.59; Ga -3.02 0.47 -1.05; Ga 1.44 -2.83 1.19; O 2.07 -0.82 2.68", "imaginary_wavenumber_cm⁻¹": 186}, "end": {"hydrogen_is": "a hydroxyl", "hydrogen": [{"nearest_O_Å": 0.979, "next_O_Å": 1.92, "between_those_O_Å": 2.68, "nearest_O's_metals": "Ga at 1.95 Å (5 O), Ga at 1.96 Å (5 O), Ga at 2.15 Å (5 O)", "Bader_charge_e": 0.61}]}, "end_over_the_start_eV": {"r²SCAN": 0.93, "HSE06": 0.99, "DD-PBE0": 1.03, "HISS": 1.11, "HSE06, relaxed": 0.98}, "barrier_eV": {"r²SCAN": 1.11, "HSE06": 1.13, "DD-PBE0": 1.15, "HISS": 1.18, "HSE06, relaxed": 1.14}, "barrier's_range_across_methods": {"eV": 0.07, "percent_of_their_mean": 6}, "zero-point_change_eV": -0.01, "rates": {"100 °C": {"prefactor_THz": 6.3, "log10_of_the_rate_per_second": {"r²SCAN": -2.2, "HSE06": -2.5, "DD-PBE0": -2.7, "HISS": -3.2, "HSE06, relaxed": -2.5}, "range_in_decades": 0.9, "H's_rate_over_D's": 1.2}, "250 °C": {"prefactor_THz": 6.1, "log10_of_the_rate_per_second": {"r²SCAN": 2.1, "HSE06": 1.9, "DD-PBE0": 1.7, "HISS": 1.4, "HSE06, relaxed": 1.8}, "range_in_decades": 0.7, "H's_rate_over_D's": 1.2}, "400 °C": {"prefactor_THz": 5.9, "log10_of_the_rate_per_second": {"r²SCAN": 4.4, "HSE06": 4.3, "DD-PBE0": 4.2, "HISS": 3.9, "HSE06, relaxed": 4.3}, "range_in_decades": 0.5, "H's_rate_over_D's": 1.2}}}, {"hop": "the proton moves to another O", "saddles_on_the_way": 1, "H_moves_Å": [1.92], "film's_change": {"furthest_move": "Ga by 0.81 Å", "move_over_0.5_Å": "1 Ga", "bonds_broken": "1 Ga–O", "bonds_made": "2 Ga–O"}, "saddle": {"its_unstable_mode_moves_most": "H", "hydrogen": [{"nearest_O_Å": 1.165, "next_O_Å": 1.31, "between_those_O_Å": 2.46, "nearest_O's_metals": "Ga at 1.86 Å (4 O), Ga at 1.88 Å (4 O)", "Bader_charge_e": 0.63}], "atoms_within_3.5_Å_of_the_moving_H_xyz": "H 0.00 0.00 0.00; O -1.00 0.35 0.48; O 1.10 -0.16 -0.69; Ga -0.81 2.20 0.58; Ga -2.32 -0.07 -0.80; O -1.24 0.53 -2.18; Ga 0.39 -0.23 -2.57; Ga 2.66 -1.07 -0.40; O -0.15 -2.04 -2.30; O 0.84 2.90 0.94; Ga 2.34 2.37 0.07; O -2.76 -1.76 -1.14; O -1.48 3.01 -0.92", "imaginary_wavenumber_cm⁻¹": 624}, "end": {"hydrogen_is": "a hydroxyl", "hydrogen": [{"nearest_O_Å": 0.971, "next_O_Å": 2.42, "between_those_O_Å": 2.75, "nearest_O's_metals": "Ga at 1.89 Å (4 O), Ga at 2.01 Å (5 O), Ga at 2.26 Å (5 O)", "Bader_charge_e": 0.62}]}, "end_over_the_start_eV": {"r²SCAN": 0.83, "HSE06": 0.86, "DD-PBE0": 0.88, "HISS": 0.92, "HSE06, relaxed": 0.86}, "barrier_eV": {"r²SCAN": 1.13, "HSE06": 1.17, "DD-PBE0": 1.24, "HISS": 1.35, "HSE06, relaxed": 1.16}, "barrier's_range_across_methods": {"eV": 0.22, "percent_of_their_mean": 19}, "zero-point_change_eV": -0.16, "rates": {"100 °C": {"prefactor_THz": 1800.0, "log10_of_the_rate_per_second": {"r²SCAN": 0.0, "HSE06": -0.5, "DD-PBE0": -1.5, "HISS": -3.0, "HSE06, relaxed": -0.5}, "range_in_decades": 3.0, "H's_rate_over_D's": 3.5}, "250 °C": {"prefactor_THz": 570.0, "log10_of_the_rate_per_second": {"r²SCAN": 3.9, "HSE06": 3.5, "DD-PBE0": 2.8, "HISS": 1.7, "HSE06, relaxed": 3.5}, "range_in_decades": 2.2, "H's_rate_over_D's": 2.6}, "400 °C": {"prefactor_THz": 300.0, "log10_of_the_rate_per_second": {"r²SCAN": 6.0, "HSE06": 5.8, "DD-PBE0": 5.2, "HISS": 4.3, "HSE06, relaxed": 5.8}, "range_in_decades": 1.7, "H's_rate_over_D's": 2.2}}}]}, {"charge": "−1", "start": {"hydrogen_is": "H on metal", "hydrogen": [{"nearest_O_Å": 2.323, "its_metals": "Ga at 1.54 Å (3 O)", "Bader_charge_e": -0.36}]}, "search": "22 relaxations at neighbouring places, 23 NEBs and 23 saddles", "ionising": "It can give electrons to the conduction band, as it becomes a hydroxyl. In r²SCAN the lowest such way found has its top 2.23 eV over the start. That is only an upper bound, and has no rate, since the band lies well over its true edge at this k-point.", "hops": [{"hop": "H moves among the metals", "saddles_on_the_way": 1, "H_moves_Å": [1.57], "film's_change": {"furthest_move": "O by 1.26 Å", "move_over_0.5_Å": "4 O and 1 Ga", "bonds_broken": "3 Ga–O", "bonds_made": "3 Ga–O"}, "saddle": {"its_unstable_mode_moves_most": "O", "hydrogen": [{"nearest_O_Å": 2.556, "its_metals": "Ga at 1.67 Å (3 O), Ga at 1.83 Å (4 O)", "Bader_charge_e": -0.46}], "moving_O's_metals": "Ga at 1.84 Å (3 O), Ga at 1.90 Å (5 O), Ga at 2.31 Å (4 O)", "atoms_within_3.5_Å_of_the_moving_O_xyz": "O 0.00 0.00 0.00; Ga -0.15 -0.03 -1.83; Ga -1.20 -0.42 1.41; Ga -1.15 1.99 -0.16; Ga 1.40 -1.89 0.57; H -0.94 1.43 -1.89; O 0.33 -1.57 2.06; O -1.30 1.55 1.69; O -2.59 -0.80 0.09; O 2.66 -0.54 0.37; O 1.59 0.32 -2.51; O 1.09 -2.65 -1.09; O -1.05 -1.35 -2.62; Ga 2.64 0.20 2.04; O 0.02 3.34 -0.23; O 2.77 1.97 -0.33; Ga -2.47 -1.78 -1.56; Ga 3.17 0.34 -1.29", "imaginary_wavenumber_cm⁻¹": 183}, "end": {"hydrogen_is": "H on metal", "hydrogen": [{"nearest_O_Å": 2.648, "its_metals": "Ga at 1.71 Å (3 O), Ga at 1.71 Å (3 O)", "Bader_charge_e": -0.46}]}, "end_over_the_start_eV": {"r²SCAN": 0.14, "HSE06": 0.26, "DD-PBE0": 0.36, "HISS": 0.52, "HSE06, relaxed": 0.26}, "barrier_eV": {"r²SCAN": 0.45, "HSE06": 0.57, "DD-PBE0": 0.68, "HISS": 0.86, "HSE06, relaxed": 0.58}, "barrier's_range_across_methods": {"eV": 0.41, "percent_of_their_mean": 65}, "zero-point_change_eV": -0.09, "rates": {"100 °C": {"prefactor_THz": 89.0, "log10_of_the_rate_per_second": {"r²SCAN": 7.9, "HSE06": 6.2, "DD-PBE0": 4.8, "HISS": 2.4, "HSE06, relaxed": 6.1}, "range_in_decades": 5.5, "H's_rate_over_D's": 1.1}, "250 °C": {"prefactor_THz": 54.0, "log10_of_the_rate_per_second": {"r²SCAN": 9.4, "HSE06": 8.2, "DD-PBE0": 7.2, "HISS": 5.5, "HSE06, relaxed": 8.2}, "range_in_decades": 3.9, "H's_rate_over_D's": 1.1}, "400 °C": {"prefactor_THz": 43.0, "log10_of_the_rate_per_second": {"r²SCAN": 10.3, "HSE06": 9.3, "DD-PBE0": 8.6, "HISS": 7.2, "HSE06, relaxed": 9.3}, "range_in_decades": 3.0, "H's_rate_over_D's": 1.1}}}, {"hop": "from H on metal to a hydroxyl", "saddles_on_the_way": 1, "H_moves_Å": [1.37], "film's_change": {"furthest_move": "Ga by 0.45 Å", "bonds_broken": "1 Ga–O", "bonds_made": "1 Ga–O"}, "saddle": {"its_unstable_mode_moves_most": "H", "hydrogen": [{"nearest_O_Å": 1.282, "next_O_Å": 2.75, "between_those_O_Å": 3.21, "nearest_O's_metals": "Ga at 1.86 Å (4 O), Ga at 1.97 Å (5 O)", "Bader_charge_e": 0.17}], "atoms_within_3.5_Å_of_the_moving_H_xyz": "H 0.00 0.00 0.00; O 0.51 0.67 -0.97; Ga 0.25 -1.17 1.39; Ga 2.06 -0.31 -0.62; O 2.30 -1.06 1.06; Ga -0.34 0.60 -2.74; O -2.49 1.41 0.46; O -0.87 -1.23 -2.50; O 2.51 1.84 0.80; O 2.05 -1.79 -1.79; O -1.95 1.38 -2.27; O -0.33 -2.96 1.41; O 0.14 -0.74 3.21; Ga -3.20 0.75 -1.06; Ga 1.54 3.11 -0.17", "imaginary_wavenumber_cm⁻¹": 1271}, "end": {"hydrogen_is": "a hydroxyl", "hydrogen": [{"nearest_O_Å": 0.977, "next_O_Å": 2.56, "between_those_O_Å": 3.31, "nearest_O's_metals": "Ga at 1.98 Å (4 O), Ga at 2.03 Å (5 O)", "Bader_charge_e": 0.56}], "trapped_electrons": {"of_the_highest_filled_level": "Ga with 3 O has 28% (and gains 0.83 e), Ga with 4 O has 8% (and gains 0.21 e)", "closest_of_those_metals": "Ga–Ga at 2.54 Å, against 3.18 in the perfect film"}}, "end_over_the_start_eV": {"r²SCAN": 0.69, "HSE06": 0.73, "DD-PBE0": 0.82, "HISS": 1.04, "HSE06, relaxed": 0.73}, "barrier_eV": {"r²SCAN": 1.0, "HSE06": 1.09, "DD-PBE0": 1.2, "HISS": 1.4, "HSE06, relaxed": 1.1}, "barrier's_range_across_methods": {"eV": 0.4, "percent_of_their_mean": 34}, "zero-point_change_eV": -0.1, "rates": {"100 °C": {"prefactor_THz": 270.0, "log10_of_the_rate_per_second": {"HSE06": -0.3, "DD-PBE0": -1.7, "HISS": -4.4, "HSE06, relaxed": -0.4}, "range_in_decades": 4.1, "H's_rate_over_D's": 3.7}, "250 °C": {"prefactor_THz": 80.0, "log10_of_the_rate_per_second": {"HSE06": 3.4, "DD-PBE0": 2.4, "HISS": 0.4, "HSE06, relaxed": 3.4}, "range_in_decades": 2.9, "H's_rate_over_D's": 2.3}, "400 °C": {"prefactor_THz": 48.0, "log10_of_the_rate_per_second": {"HSE06": 5.5, "DD-PBE0": 4.7, "HISS": 3.2, "HSE06, relaxed": 5.5}, "range_in_decades": 2.3, "H's_rate_over_D's": 1.9}}, "notes": ["At the saddle, in r²SCAN, the highest filled level lies over the conduction edge or within 0.3 eV of it, so in a larger cell the band may take its electrons.", "At the end, in r²SCAN, the highest filled level lies over the conduction edge or within 0.3 eV of it, so in a larger cell the band may take its electrons."]}]}], "note_on_the_runs": "A run of rough relaxations has up to four, with the time of all and the steps of the longest.", "run_times": ["rough r²SCAN relaxations of a search, in our DFT code, 10 runs (181 atoms): 129 to 549 s each on 8 vCPUs (AMD EPYC, Intel Xeon).", "rough r²SCAN bands, with their saddles and descents, in our DFT code, 54 runs (181 atoms): 155 to 3,133 s each on 8 vCPUs (AMD EPYC, Intel Xeon).", "r²SCAN saddle search and single point, in our DFT code, 6 runs (181 atoms): 272 to 358 s each on 8 vCPUs (AMD EPYC).", "single points in HSE06, DD-PBE0, HISS, with the search for lower states, in our DFT code, 10 runs (181 atoms): 36 to 128 s each on one H200.", "HSE06 saddle search and single point, in our DFT code, 5 runs (181 atoms): 29 to 40 s each on one H200.", "r²SCAN relaxation and single point, in our DFT code, 5 runs (181 atoms): 217 to 356 s each on 8 vCPUs (AMD EPYC).", "HSE06 relaxation and single point, in our DFT code, 5 runs (181 atoms): 20 to 31 s each on one H200.", "the whole cell's rough r²SCAN force constants, by finite differences, in our DFT code, 7 runs (181 atoms): 177 to 221 s each on one H200."]}